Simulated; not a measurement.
{"formula": "Hf2Zr2Pd", "space_group": "C2/m", "property": "electric field gradients and quadrupole couplings", "method": {"name": "r²SCAN", "program": "our DFT code", "known_error": "In our tests on 74 crystals, 83 quadrupole couplings of various elements lay typically 10% from the measured ones, and within 25% four times in five, though small ones can be far off."}, "notes": ["The gradients are for atoms at rest. Vzz is the tensor's principal value of largest size. A coupling is the size of eQVzz/h, for the isotope's tabulated quadrupole moment Q (Stone, IAEA, INDC(NDS)-0833, 2021).", "Spin–orbit coupling is left out, which can move the gradients at and beside Hf. In our tests it moved some heavy elements' by next to nothing, and Bi's in Bi₂Se₃ by over half.", "The gradient at Pd is what is left of large parts that cancel. In our repeats of gradients over 0.3 × 10²¹ V/m² that passed our other checks, our DFT code's and VASP's sizes differed by over a quarter at 3 of 36 sites of Pd and 12 of 55 of Pt."], "caution": "Some of these results are doubtful; see the notes after them.", "structure": {"cell": {"a": 11.154, "b": 3.337, "c": 7.87, "beta": 134.93}, "sites": [["Hf", "4i", 0.4125, 0, 0.6306], ["Zr", "4i", 0.2111, 0, 0.7985], ["Pd", "2a", 0, 0, 0]], "relaxed_in": "r²SCAN", "starting_structure": "a calculated one from the Alexandria database"}, "values": {"sites": {"Hf": {"Vzz_1e21_V_per_m2": 10.8, "asymmetry": 0.52, "Vzz_axis": "at 61° to its shortest bond (to Pd)", "isotope": "177Hf", "quadrupole_coupling_size_MHz": 882, "highest_NQR_line_MHz": 184}, "Zr": {"Vzz_1e21_V_per_m2": 3.95, "asymmetry": 0.77, "isotope": "91Zr", "quadrupole_coupling_size_MHz": 16.8, "highest_NQR_line_MHz": 4.62}, "Pd": {"Vzz_1e21_V_per_m2": 4.91, "asymmetry": 0.23, "isotope": "105Pd", "quadrupole_coupling_size_MHz": 78.4, "highest_NQR_line_MHz": 23.3}}}, "ground_state": {"method": "r²SCAN", "program": "our DFT code", "energy_above_hull_meV_per_atom": 81, "magnetic_order": "none"}, "notes_on_the_results": {"notes": ["At Zr and Pd, a coarser mesh of k-points may change the gradient by up to a quarter, or by 0.04 × 10²¹ V/m² where it is small."]}, "run_times": {"this_property": ["Our DFT code, r²SCAN single point with electric field gradients, 2 runs (5 atoms): 18 s (1,944 k-points) and 50 s (3,993 k-points) on 16 vCPUs (Intel Xeon)."]}}